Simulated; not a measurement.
{"formula": "MgAg3ZnGa", "space_group": "P2_1/m", "property": "optical response and colour of a metal", "method": {"name": "r²SCAN", "program": "dft", "known_error": "In our tests on 21 metals, its reflectance near 633 nm missed the measured one by 4 percentage points in the median, but by 19 to 28 in copper, TiN and AuAl₂, and in an earlier test by 38 in VN."}, "notes": ["The spectrum is that of independent particles, without local fields or spin–orbit coupling. The free electrons' damping isn't calculated, but taken as 0.1 eV. The transitions between bands are smeared by 0.1 eV, and their lifetimes, which would smooth peaks and dips, are left out.", "A reflectance is a flat surface's at normal incidence, and the colour is that of its mirror reflection in daylight. They and ε are means over polarisations. The film is free-standing and has that mean ε, and the sunlight is AM1.5G. The sphere is far smaller than the wavelength, and a value for a range is a mean over photon energy.", "r²SCAN puts the filled d bands of Ag too high, so any transitions from them begin too low, in a true metal by some tenths of an eV.", "The lowest plasmon is taken as the first energy at which ε₁ rises through zero with an ε₂ under 2, or under 5 if that zero is sharp. The strongest peak of energy loss can lie far higher. Over 8 eV ε₁ often grazes zero, so the plasmon can be many eV wide, and another zero could have counted. Its energy hasn't been tested against measurement."], "values": {"unscreened_plasma_energy_of_free_electrons_eV": 6.06, "least_unscreened_plasma_energy_over_polarisations_eV": 5.44, "polarisation_of_plasmon_and_onset": "in the direction in which the crystal conducts best", "lowest_plasmon_eV": 9.85, "interband_onset_eV": null, "reflectance_percent": {"450 nm": 74, "550 nm": 76, "633 nm": 80, "650 nm": 81}, "permittivity_at_633_nm": {"ε1": -24, "ε2": 16}, "interband_ε2": {"0.5 eV": 140, "0.75 eV": 101, "1 eV": 63, "1.25 eV": 44, "1.5 eV": 28, "2 eV": 14, "3 eV": 8.5, "5 eV": 2.6}, "plasmonic_quality_−ε1/ε2_at_633_nm": 1.5, "colour_CIELAB": {"L*": 90, "a*": 2, "b*": 2, "C*": 3}, "sunlight_absorbed_by_an_opaque_piece_percent": 19, "daylight_through_a_10_nm_film_percent": 23, "width_of_hyperbolic_range_eV": 0.0, "absorption_of_a_small_sphere_in_water_um2_per_um3": {"400 to 700 nm": 11, "700 to 1350 nm": 1.9}, "mean_interband_ε2_from_800_to_2500_nm": 71}, "structure": {"cell": {"a": 7.702, "b": 2.964, "c": 9.25, "beta": 104.79}, "sites": [["Mg", "2e", 0.0684, 0.25, 0.356], ["Ag", "2e", 0.2136, 0.25, 0.8519], ["Ag", "2e", 0.7161, 0.25, 0.3928], ["Ag", "2e", 0.855, 0.25, 0.8987], ["Zn", "2e", 0.4668, 0.25, 0.1166], ["Ga", "2e", 0.5926, 0.25, 0.6398]], "relaxed_in": "r²SCAN", "starting_structure": "a calculated one from the Alexandria database"}, "ground_state": {"method": "r²SCAN", "program": "dft", "energy_above_hull_meV_per_atom": 52, "magnetic_order": "none"}, "notes_on_the_results": {"notes": ["The free electrons' plasma energy is 6.06 eV (6.7 at 32° from c, 6.0 along b and 5.4 at 18° from a). The plasmon is given for light polarised in the direction in which the crystal conducts best. With the transitions between bands, the lowest plasmon lies at 9.85 eV, where that polarisation's ε₁ rises through zero and ε₂, with the free electrons' part, is 1.3.", "For light polarised in the direction in which the crystal conducts best, the ε₂ of the transitions between bands is already over 1 at 0.3 eV, the lowest energy that is looked at, so no onset is given. A clear window, in which it stays under 1 just above the plasmon, is looked for only where the plasmon lies under 5 eV.", "At 633 nm, by axis, ε is −30 + 18i along b, −26 + 14i at 6° from c and −15 + 15i nearly perpendicular to the bc plane. Depending on the polarisation, the reflectance runs from 73 to 84%, a contrast of 11 points.", "Between 0.5 and 5 eV, a small sphere of it in water absorbs with its most prominent peak at 4.91 eV, where its cross-section for each volume is 194 μm² per μm³ and ε is −2.8 + 2.3i for the polarisation that absorbs most. The sphere's plasmon needs ε₁ near −3.5 and a small ε₂."]}, "run_times": {"this_property": ["r²SCAN single point with independent-particle optics (12 atoms, 300 k-points, 150-point k-mesh for the optics, 155 bands, k·p interpolation between the k-points): 47 s on 16 vCPUs (AMD EPYC)."]}}